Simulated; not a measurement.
{"formula": "CrRh2Te4", "space_group": "C2/m", "property": "magnetic moments under pressure", "method": {"name": "r²SCAN, from cells of slightly less and more volume with the shape and atoms relaxed, at 0 K", "program": "dft", "known_error": "In our tests of r²SCAN on three strongly magnetic metals, the net moment's fall with pressure was within 12% of the measured one in two of them, but three times too small in YFe₂, and in 29 crystals whose d ln m/d ln V was 1 or more, another meta-GGA found no magnetic order in half, and typically differed by a factor of two in the rest."}, "notes": ["The values leave out spin–orbit coupling.", "The remaining notes are on the crystal's structure and ground state.", "A non-collinear magnetic order, of which none was calculated, may be lower.", "r²SCAN can give a metal moments that are too large, or that the real one lacks, and can choose the wrong order."], "values": {"log_moment_slope_with_log_volume": 0.53, "hydrostatic_bulk_modulus_GPa": 60.1}, "structure": {"cell": {"a": 13.431, "b": 4.037, "c": 7.032, "beta": 120.96}, "sites": [["Cr", "2a", 0, 0, 0], ["Rh", "4i", 0.2529, 0, 0.2632], ["Te", "4i", 0.1334, 0, 0.4688], ["Te", "4i", 0.3666, 0, 0.0343]], "relaxed_in": "r²SCAN", "starting_structure": "a calculated one from the Materials Project"}, "ground_state": {"method": "r²SCAN", "program": "dft", "energy_above_hull_meV_per_atom": 12, "magnetic_order": "antiferromagnetic"}, "notes_on_the_results": {"notes": ["With 2% less and more volume (steps of 0.02 in ln V), and the shape and atoms relaxed, in the same magnetic order, the pressure changes by +1.26 and −1.14 GPa, which is a bulk modulus of 60.1 GPa. Each 1% of volume changes a by 0.54%, b by 0.15% and c by 0.21%, and the angles too.", "The integral of the spin density's size, which is 0.66 μB per atom, changes by −1.09% when squeezed and by +1.04% when stretched, so d ln m/d ln V is 0.53."]}, "run_times": {"this_property": ["r²SCAN relaxation in a fixed cell, 7 runs (14 atoms, 288 k-points, spin-polarised): from 54 s (4 steps) to 2.2 min (5 steps) on 16 vCPUs (AMD EPYC), summing to 9.8 min."]}}